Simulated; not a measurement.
{"formula": "Mg2BrCl3", "space_group": "R-3m", "property": "point defect", "of": {"defect": "Sc on Mg's site", "site": ["Mg", "9e", 0.5, 0, 0]}, "method": {"name": "HSE06 supercell at one k-point, with the atoms held where r²SCAN+rVV10 left them after a search in PBEsol, and corrected for its size", "program": "VASP 6.6.1, with our DFT code for the band gap and the permittivities, and pydefect 0.10.1 for the correction"}, "notes": ["Charges from +1 to −1 were calculated, in a supercell of 48 atoms whose images lie 10.4 Å apart. There, at one mean-value k-point, away from Γ, VASP relaxed twelve defect structures with PBEsol, and then, with r²SCAN+rVV10, the best at each charge that the defect held. A relaxation stops, often at its first step in the second functional, once it is predicted to gain under 4 meV more in the first or 8 meV in the second, and that gain is counted. One that runs out of steps may have up to 50 meV left. The size correction (after Kumagai and Oba) uses a static permittivity of 3.5 to 6.3 by axis. Of two sites it is on the one that is lowest at a charge of +1, by 0.04 eV in PBEsol. Its other charges were started only there, and on another site its levels may differ.", "Where Sc has a partly filled d or f shell, its levels are less sure, since its structures and spins come from semilocal functionals, and a hybrid too can misplace such a shell.", "Only the nearest neighbours are listed, so longer bonds may be left out.", "The remaining notes are on the crystal's structure and ground state.", "The gap of a halide in r²SCAN+rVV10 is typically 25 to 35% too narrow, by our tests."], "caution": "Some of these results are doubtful; see the notes after them.", "values": {"host_band_gap_eV": 6.52, "stable_charges": [1, 0], "transition_levels": [{"charges": "+1/0", "above_valence_band_eV": 4.18, "below_conduction_band_eV": 2.34}]}, "structure": {"cell": {"a": 7.346, "c": 18.01}, "sites": [["Mg", "3a", 0, 0, 0], ["Mg", "9e", 0.5, 0, 0], ["Br", "6c", 0, 0, 0.2459], ["Cl", "18h", 0.1657, 0.8343, 0.5921]], "relaxed_in": "r²SCAN+rVV10", "starting_structure": "a calculated one from the Alexandria database"}, "ground_state": {"method": "r²SCAN+rVV10", "program": "our DFT code", "energy_above_hull_meV_per_atom": 5, "magnetic_order": "none"}, "notes_on_the_results": {"notes": ["VASP then ran HSE06 on three of the defect's structures and on the perfect cell, with the atoms held. Those are the states that were stable in r²SCAN or might become so, with any other spin that lay lowest in PBEsol but that neither of the two could hold, and the hybrid hasn't tested any other charge. The valence-band top is the perfect cell's highest level, moved by r²SCAN's step from its k-point to the true top, and the gap of 6.5 eV is HSE06's by our DFT code.", "As the Fermi level rises through the gap, the defect's charge goes from +1 to 0. (+1/0) lies 4.18 eV above the valence-band top and 2.34 eV below the conduction-band bottom. No negative state was found to be stable in the gap (though the crossing (0/−1) lies only 0.14 eV inside the conduction band).", "Counting from the valence-band top, the study from r²SCAN+rVV10's energies, in the same gap, has (+1/0) at 4.28 eV.", "At a charge of +1, it has 4 Cl at 2.51 Å and 2 Br at 2.66 Å, where Mg had 4 Cl at 2.50 Å and 2 Br at 2.64 Å. At a charge of 0, with one unpaired electron and 98% of the atoms' spin on one Sc, it has 4 Cl at 2.62 Å and 2 Br at 2.75 Å, where Mg had 4 Cl at 2.50 Å and 2 Br at 2.64 Å.", "HSE06 often makes so wide a gap too narrow, by a few tenths of an eV or, in the widest, by over 2 eV, so levels may lie further from one edge or both than is given, and one just inside the true gap may be missed."], "on_the_method": {"known_error": "Twenty donors' levels were 0.13 eV from measured ones on average, but the eight deeper than 0.1 eV were 0.3 off and the worst 1.2."}}, "run_times": {"this_property": ["Our DFT code, r²SCAN single point, 2 runs (12 atoms): 6 s (3×3×3 k-mesh) and 7 s (5×5×5 k-mesh) on 4 vCPUs.", "Our DFT code, r²SCAN single point with band energies, 3 runs (12 atoms): from 6 s (3×3×3 k-mesh, bands at 3 k-points) to 8 s (4×4×4 k-mesh, bands at 4 k-points) on 4 vCPUs, summing to 22 s.", "Our DFT code, HSE06 single point (12 atoms, 25 k-points): 17 s on 16 vCPUs (Intel Xeon).", "Our DFT code, r²SCAN DFPT Γ-point phonons, permittivity and Born charges with their ground state (12 atoms, 3×3×3 k-mesh, further k-points of its own for the field's response): 21 s on 16 vCPUs (Intel Xeon).", "pydefect, finite-size charge corrections, 14 runs: 2 to 3 s each on 4 vCPUs, summing to 31 s.", "Its runs, timed or not, include those on the perfect crystal, and the semilocal search for the defect's structures."]}}